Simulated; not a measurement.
{"formula": "TiSi2", "space_group": "Pnma", "property": "electric field gradients and quadrupole couplings", "method": {"name": "r²SCAN", "program": "dft", "known_error": "In our tests on 74 crystals, 83 quadrupole couplings of various elements lay typically 10% from the measured ones, and within 25% four times in five, though small ones can be far off."}, "notes": ["The gradients are for atoms at rest. Vzz is the tensor's principal value of largest size. A coupling is the size of eQVzz/h, for the isotope's tabulated quadrupole moment Q (Stone, IAEA, INDC(NDS)-0833, 2021). A site's number counts its element's sites in the structure's order."], "caution": "Some of these results are doubtful; see the notes after them.", "values": {"sites": {"Ti": {"Vzz_1e21_V_per_m2": -2.69, "asymmetry": 0.62, "Vzz_axis": "towards a neighbouring Si", "isotope": "49Ti", "quadrupole_coupling_size_MHz": 16.1, "highest_NQR_line_MHz": 3.31}, "Si1": {"Vzz_1e21_V_per_m2": -2.73, "asymmetry": 0.95}, "Si2": {"Vzz_1e21_V_per_m2": 3.35, "asymmetry": 0.66}}}, "structure": {"cell": {"a": 5.774, "b": 3.525, "c": 8.508}, "sites": [["Ti", "4c", 0.1682, 0.25, 0.124], ["Si", "4c", 0.1294, 0.25, 0.4357], ["Si", "4c", 0.1502, 0.25, 0.8111]], "relaxed_in": "r²SCAN", "starting_structure": "a calculated one from the Open Quantum Materials Database"}, "ground_state": {"method": "r²SCAN", "program": "dft", "energy_above_hull_meV_per_atom": 90, "magnetic_order": "none"}, "notes_on_the_results": {"notes": ["At Si1 and Si2, a coarser mesh of k-points may change the gradient by up to a quarter, or by 0.04 × 10²¹ V/m² where it is small.", "Where the asymmetry is near 1, Vzz's sign and axis say little.", "The remaining notes are on the crystal's structure and ground state.", "The crystal lies 90 meV per atom above another structure of this formula, one from the Materials Project in space group Cmcm.", "Another structure of this formula, a measured one (COD 1532210) in space group Fddd, lies 67 meV per atom below the crystal."]}, "run_times": {"this_property": ["r²SCAN single point with electric field gradients (12 atoms, 1,040 k-points): 10 s on 16 vCPUs (AMD EPYC).", "r²SCAN single point with electric field gradients (12 atoms, 480 k-points): 16 s on 4 vCPUs (AMD EPYC).", "Together these used 3.7 vCPU-minutes."]}}